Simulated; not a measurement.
{"material": "amorphous SiO₂/largely crystalline HfO₂ with an oxide layer of 75% Tb and 25% Ti", "family": "dipole layers between amorphous silica and largely crystalline hafnia", "design": {"dopant": "Ti", "codopant": "Tb", "share": 75}, "added_cations_1e14_per_cm2": {"Tb": 5.44, "Ti": 1.81}, "method": "Learned potentials made this structure. NEP89 quenched the two films, and PET-MAD relaxed them, and then, with every mass set to 25 u, melted the middle of the stack at 5000 K, held it at 3200 K for 4.5 ps, cooled it to 1400 K in 9 ps and then to 100 K, and relaxed it. r²SCAN in our DFT code at 500 eV (PAW, Γ point, dipole correction) then relaxed it for up to 12 steps, towards 0.12 eV/Å. Atoms tagged 0 stayed where the potentials put them, and those tagged 2 moved as one body. The undoped stacks' and crystalline oxides' values were calculated beforehand in our DFT code, with the same PAW files. A threshold shift is the vacuum step of a blank, which is the same stack with a layer of HfO₂, less this stack's. The learned potential is poor for open 4f shells, so it melted Y in place of Tb, and only the DFT relaxation tells the two apart. There Tb is trivalent, with its 4f electrons held in the core, so their levels are left out of the gap.", "check_against_measurements": "This method missed its check: for six elements, differences between mean shifts were 0.32 V off, where 0.25 was allowed and predicting no change gives 0.44. That supports a large change's direction, and not its size. The other quantities are unchecked. No measured shift was compared for Tb. Measured with Ti alone, in other stacks: about +0.25 V for 1 nm of its oxide (Maeng et al., Applied Physics Letters 96, 082905, 2010).", "limits": "There is no silicon channel, gate metal or fixed charge, and the layer was put at the interface by hand. The potentials have no explicit long-range electrostatics. PET-MAD's energies favour large dipoles more than r²SCAN's do, so it probably exaggerates differences between layers. The slab's free faces can set its gap. The melt's height is fixed by an assumed volume for each oxide, which the added thickness mostly repeats.", "note": "This is one small glass. Its step scatters from glass to glass by 0.6 to 1.2 V, depending on the layer, so only the mean of many is a prediction. A state's shares are as our DFT code divides it among the atoms, and another division would give other shares.", "caution": "Some of these results are doubtful; see the notes after them.", "zero_of_the_shifts": "The blank only adds HfO₂ to HfO₂, which should shift nothing, yet its vacuum step lies 0.26 ± 0.05 V from that of the stack with no layer, for an unknown cause. So the zero of these shifts is unsure by about that much, and those from the blank were mostly more negative than the measured ones. This layer's mean shift is negative from the blank and positive from the stack with no layer, so the calculation doesn't show which way it moves a threshold.", "threshold_shift_of_all_cells_V": {"mean": -0.257, "standard_error": 0.068, "cells": 128, "mean_from_the_stack_with_no_layer": 0.008}, "r2SCAN": {"vacuum_step_hafnia_less_silica_eV": -0.106, "slab_gap_eV": 3.247, "highest_filled_state_shares": {"Si": 0.0, "O": 0.95, "Hf": 0.05, "Ti": 0.0, "Tb": 0.0}, "lowest_empty_state_shares": {"Si": 0.01, "O": 0.19, "Hf": 0.01, "Ti": 0.78, "Tb": 0.02}, "threshold_shift_V": -1.054, "largest_force_left_eV_per_angstrom": 0.063, "dopants": {"Tb": {"effective_coordination_number": 5.69, "oxygen_bond_angstrom": 2.293, "share_of_its_oxygens_on_Si": 0.27, "share_of_its_oxygens_on_Hf": 0.83}, "Ti": {"effective_coordination_number": 4.2, "oxygen_bond_angstrom": 1.882, "share_of_its_oxygens_on_Si": 0.4, "share_of_its_oxygens_on_Hf": 0.5}}, "Si_O_Si_bridges": 43, "oxygens_on_one_Si": 10, "O_O_bonds": 0}, "structure_from_the_learned_potentials": {"cell_angstrom": [10.5, 10.5, 29.0], "elements": "Si Si O O Si O Si O Si Si O O O O O O Si O O Si O O Si O O O O O Si O O O O Si O O Si Si O O Si O Si Si O O Si Si O O O O O O Si O O O O O O O Si O O Si O Si Si O O Si O O O O O O Hf O Hf O O O Hf O O O O O O O Hf O O Hf O O O Hf O Hf Hf Hf Hf O Hf O Hf Hf O Hf O O O O O Hf O O Hf Hf O O Hf Hf O O O O O O O O O Hf Hf O O O Hf O Hf Hf Ti Tb O Tb O Tb Tb O O O O O O O O O O Tb Tb O Ti", "tags": "010100001110000111011110010011111110011000011100010101100011100111101110222111122111211111221222111121221221211221212112212121111211122211211112111111111111111111111", "positions_angstrom": [[4.026, 0.804, 6.019], [8.646, 3.769, 11.343], [7.85, 9.579, 5.173], [6.99, 7.066, 9.855], [6.425, 9.243, 5.93], [7.815, 1.216, 8.386], [9.622, 6.257, 5.848], [5.628, 2.714, 8.666], [3.602, 8.689, 9.803], [3.323, 3.009, 11.424], [1.221, 6.143, 12.08], [0.784, 2.546, 5.328], [5.471, 4.987, 5.379], [0.204, 5.222, 5.147], [9.85, 6.064, 7.466], [4.618, 7.76, 8.858], [6.854, 2.018, 9.442], [8.273, 7.803, 11.873], [6.724, 6.075, 7.44], [5.863, 6.608, 8.821], [0.159, 4.097, 9.474], [3.494, 3.324, 9.837], [0.723, 2.805, 10.287], [9.876, 7.841, 5.501], [8.093, 5.905, 5.338], [4.456, 9.586, 10.868], [2.8, 4.302, 5.267], [1.184, 4.244, 7.34], [7.542, 6.497, 11.276], [6.224, 0.926, 10.44], [1.23, 6.358, 9.289], [1.487, 1.641, 9.414], [9.062, 10.296, 19.34], [4.646, 3.951, 8.932], [5.267, 5.284, 9.555], [3.598, 0.368, 7.552], [8.024, 10.09, 8.296], [1.238, 7.098, 10.75], [2.725, 7.774, 10.835], [4.524, 2.376, 5.863], [1.084, 0.961, 5.631], [5.212, 10.276, 5.546], [9.383, 9.387, 5.742], [5.656, 9.887, 14.298], [9.804, 2.546, 11.091], [3.9, 1.482, 11.772], [1.238, 4.073, 5.728], [2.177, 0.593, 8.341], [4.113, 4.438, 7.52], [6.881, 8.971, 14.85], [6.049, 7.687, 5.532], [2.432, 9.676, 9.188], [2.629, 0.649, 5.15], [8.378, 9.442, 9.722], [5.131, 0.42, 11.48], [6.734, 9.429, 7.532], [9.28, 9.691, 7.348], [1.032, 0.646, 7.219], [4.009, 4.179, 12.214], [1.711, 3.03, 11.558], [2.168, 7.598, 16.702], [10.432, 10.447, 5.049], [4.257, 4.004, 5.962], [2.233, 10.26, 15.593], [8.694, 5.352, 10.979], [9.137, 8.967, 11.106], [0.09, 8.234, 10.772], [0.467, 5.274, 8.36], [1.684, 6.381, 13.655], [9.304, 10.217, 12.039], [3.174, 5.904, 14.077], [6.55, 6.152, 5.845], [5.44, 9.746, 23.139], [7.906, 8.326, 21.796], [2.89, 9.869, 23.252], [5.324, 0.471, 15.527], [9.677, 4.577, 17.429], [6.901, 3.306, 19.234], [8.359, 3.002, 17.841], [10.413, 9.897, 23.295], [9.742, 1.322, 22.942], [9.92, 9.664, 15.646], [0.039, 8.106, 21.176], [10.469, 8.032, 17.854], [9.509, 4.66, 22.809], [6.252, 10.071, 19.548], [10.204, 2.625, 15.018], [9.692, 2.871, 19.348], [3.693, 9.073, 18.532], [0.197, 4.732, 21.126], [3.002, 6.527, 23.18], [7.93, 4.474, 21.625], [3.071, 2.788, 17.746], [0.505, 2.986, 23.088], [8.375, 6.352, 23.27], [6.662, 9.931, 21.569], [5.786, 3.492, 13.993], [2.101, 4.558, 17.506], [5.363, 5.002, 21.154], [0.154, 7.767, 15.832], [5.47, 1.27, 21.333], [1.927, 8.068, 18.666], [4.145, 8.209, 22.69], [1.835, 2.982, 21.563], [3.878, 9.822, 16.574], [2.658, 8.236, 21.276], [1.546, 9.932, 21.646], [6.982, 6.645, 19.746], [4.197, 1.022, 22.943], [0.101, 1.047, 19.062], [8.819, 6.833, 15.645], [9.567, 8.001, 22.847], [0.315, 6.412, 23.151], [5.316, 8.234, 21.01], [2.735, 4.774, 21.335], [1.309, 6.36, 19.509], [5.722, 1.713, 23.951], [0.572, 4.496, 18.892], [0.195, 1.133, 21.243], [8.592, 2.932, 23.651], [6.871, 6.301, 21.752], [5.576, 4.919, 19.13], [7.981, 0.842, 22.221], [1.68, 2.862, 19.52], [4.264, 4.91, 22.844], [6.844, 7.169, 16.021], [1.481, 1.49, 17.422], [1.327, 9.872, 19.558], [9.454, 1.302, 17.242], [3.421, 2.986, 23.013], [6.817, 1.558, 17.448], [6.156, 5.842, 17.413], [5.014, 8.107, 16.692], [5.493, 6.738, 23.126], [2.675, 1.118, 21.421], [1.628, 6.436, 21.582], [5.645, 1.528, 19.114], [4.376, 3.211, 19.243], [5.953, 4.265, 23.63], [7.353, 8.421, 17.678], [0.507, 0.942, 15.74], [7.499, 3.731, 16.086], [5.471, 8.044, 18.825], [6.782, 2.779, 22.711], [6.24, 2.531, 15.464], [2.282, 9.814, 13.396], [4.181, 0.976, 17.848], [9.32, 4.555, 15.036], [0.806, 0.764, 13.696], [8.896, 8.247, 19.324], [3.801, 5.906, 16.395], [8.557, 3.649, 12.942], [4.147, 6.432, 18.833], [5.588, 6.095, 14.865], [0.607, 5.822, 14.75], [4.212, 9.162, 14.263], [7.571, 1.362, 14.791], [5.904, 0.078, 12.846], [7.492, 3.167, 10.368], [6.394, 5.88, 12.237], [1.337, 7.987, 13.959], [7.879, 10.355, 16.508], [9.25, 1.475, 13.224], [4.459, 3.471, 16.431], [5.152, 5.088, 13.372]]}, "structure_after_r2SCAN": {"cell_angstrom": [10.5, 10.5, 29.0], "elements": "Si Si O O Si O Si O Si Si O O O O O O Si O O Si O O Si O O O O O Si O O O O Si O O Si Si O O Si O Si Si O O Si Si O O O O O O Si O O O O O O O Si O O Si O Si Si O O Si O O O O O O Hf O Hf O O O Hf O O O O O O O Hf O O Hf O O O Hf O Hf Hf Hf Hf O Hf O Hf Hf O Hf O O O O O Hf O O Hf Hf O O Hf Hf O O O O O O O O O Hf Hf O O O Hf O Hf Hf Ti Tb O Tb O Tb Tb O O O O O O O O O O Tb Tb O Ti", "tags": "010100001110000111011110010011111110011000011100010101100011100111101110222111122111211111221222111121221221211221212112212121111211122211211112111111111111111111111", "positions_angstrom": [[4.026, 0.804, 6.019], [8.649, 3.728, 11.275], [7.85, 9.579, 5.173], [6.979, 7.096, 9.811], [6.425, 9.243, 5.93], [7.815, 1.216, 8.386], [9.622, 6.257, 5.848], [5.628, 2.714, 8.666], [3.603, 8.674, 9.809], [3.327, 2.942, 11.433], [1.295, 6.088, 12.047], [0.784, 2.546, 5.328], [5.471, 4.987, 5.379], [0.204, 5.222, 5.147], [9.85, 6.064, 7.466], [4.61, 7.772, 8.836], [6.818, 1.964, 9.441], [8.327, 7.686, 11.824], [6.724, 6.075, 7.44], [5.847, 6.613, 8.805], [0.22, 4.113, 9.487], [3.497, 3.316, 9.852], [0.742, 2.794, 10.268], [9.876, 7.841, 5.501], [8.093, 5.905, 5.338], [4.415, 9.504, 10.968], [2.8, 4.302, 5.267], [1.184, 4.244, 7.34], [7.568, 6.431, 11.169], [6.122, 0.772, 10.26], [1.244, 6.37, 9.252], [1.513, 1.645, 9.395], [9.319, 10.211, 18.84], [4.641, 3.947, 8.94], [5.257, 5.291, 9.543], [3.598, 0.368, 7.552], [8.024, 10.09, 8.296], [1.248, 7.07, 10.735], [2.729, 7.745, 10.81], [4.524, 2.376, 5.863], [1.084, 0.961, 5.631], [5.212, 10.276, 5.546], [9.383, 9.387, 5.742], [5.88, 9.844, 14.223], [9.783, 2.488, 10.948], [3.906, 1.401, 11.739], [1.238, 4.073, 5.728], [2.177, 0.593, 8.341], [4.113, 4.438, 7.52], [7.144, 8.954, 14.725], [6.049, 7.687, 5.532], [2.452, 9.689, 9.203], [2.629, 0.649, 5.15], [8.385, 9.391, 9.691], [5.161, 0.359, 11.45], [6.734, 9.429, 7.532], [9.28, 9.691, 7.348], [1.032, 0.646, 7.219], [4.045, 4.052, 12.261], [1.708, 2.963, 11.563], [2.522, 7.881, 16.545], [10.432, 10.447, 5.049], [4.257, 4.004, 5.962], [2.597, 10.517, 15.286], [8.659, 5.266, 10.746], [9.134, 8.907, 11.08], [0.103, 8.205, 10.754], [0.467, 5.274, 8.36], [1.901, 6.391, 13.573], [9.206, 10.162, 12.003], [3.403, 5.925, 13.943], [6.55, 6.152, 5.845], [5.638, 9.693, 22.974], [8.104, 8.274, 21.631], [3.089, 9.817, 23.087], [5.563, 0.417, 15.442], [9.898, 4.593, 17.31], [7.093, 3.31, 19.097], [8.583, 3.029, 17.719], [10.612, 9.844, 23.13], [9.94, 1.27, 22.777], [10.213, 9.669, 15.608], [0.241, 8.055, 21.017], [10.765, 7.83, 17.704], [9.707, 4.608, 22.644], [6.541, 10.045, 19.37], [10.56, 2.646, 14.77], [9.917, 2.823, 19.202], [3.976, 9.094, 18.439], [0.4, 4.687, 20.957], [3.2, 6.474, 23.014], [8.128, 4.422, 21.46], [3.3, 2.758, 17.585], [0.704, 2.933, 22.923], [8.573, 6.3, 23.105], [6.86, 9.878, 21.404], [5.984, 3.415, 13.876], [2.338, 4.546, 17.354], [5.555, 4.962, 20.983], [0.382, 7.768, 15.71], [5.668, 1.218, 21.168], [2.25, 8.036, 18.564], [4.343, 8.156, 22.525], [2.033, 2.929, 21.398], [4.05, 9.766, 16.431], [2.856, 8.183, 21.111], [1.745, 9.88, 21.48], [7.185, 6.587, 19.585], [4.395, 0.97, 22.778], [0.346, 1.029, 18.833], [9.059, 6.843, 15.466], [9.765, 7.949, 22.682], [0.513, 6.36, 22.986], [5.526, 8.205, 20.847], [2.934, 4.722, 21.17], [1.553, 6.315, 19.362], [5.921, 1.66, 23.785], [0.817, 4.481, 18.741], [0.371, 1.059, 21.054], [8.791, 2.88, 23.486], [7.069, 6.248, 21.587], [5.769, 4.887, 18.962], [8.179, 0.79, 22.056], [1.902, 2.825, 19.347], [4.463, 4.857, 22.679], [7.084, 7.155, 15.854], [1.73, 1.41, 17.279], [1.526, 9.804, 19.386], [9.716, 1.431, 17.008], [3.62, 2.934, 22.848], [7.052, 1.572, 17.324], [6.335, 5.832, 17.261], [5.288, 8.111, 16.569], [5.692, 6.686, 22.961], [2.873, 1.065, 21.256], [1.827, 6.384, 21.416], [5.849, 1.508, 18.961], [4.571, 3.186, 19.093], [6.152, 4.213, 23.465], [7.621, 8.316, 17.537], [0.774, 0.951, 15.524], [7.748, 3.722, 15.938], [5.729, 8.031, 18.666], [6.981, 2.727, 22.546], [6.491, 2.485, 15.364], [2.562, 9.82, 13.191], [4.407, 0.956, 17.709], [9.586, 4.552, 14.909], [0.892, 0.582, 13.48], [9.172, 8.139, 19.145], [4.05, 5.933, 16.28], [8.735, 3.715, 12.868], [4.318, 6.459, 18.661], [5.819, 6.038, 14.738], [0.915, 5.844, 14.751], [4.459, 9.073, 14.194], [7.817, 1.334, 14.714], [6.03, 0.094, 12.767], [7.4, 3.015, 10.507], [6.441, 5.772, 12.104], [1.585, 7.999, 13.827], [8.177, 10.327, 16.524], [9.395, 1.459, 13.112], [4.7, 3.477, 16.313], [5.278, 5.0, 13.315]]}, "notes_on_the_results": {"known_limit": "Where our DFT code holds a lanthanide's 4f shell in the core, it uses pslibrary's PAW files with an added f projector. That projector was set by agreement with VASP, so a repeat in VASP isn't wholly independent. "}, "run_times": ["melt and quench of 2 cells with the learned potential PET-MAD, 64 runs (165 atoms): 2,053 to 5,616 s each on 4 vCPUs (AMD EPYC, Intel Xeon).", "r²SCAN relaxation in our DFT code, 128 runs (165 atoms): 130 to 933 s each on 16 vCPUs (AMD EPYC, Intel Xeon).", "HSE06 single point in our DFT code, 4 runs (165 atoms): 661 to 766 s each on 16 vCPUs (AMD EPYC)."]}